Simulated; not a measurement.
{"material": "Re(0001) on SnO₂(110) (rutile structure)", "family": "metal films on oxides and halides", "design": {"metal": "Re(0001)", "substrate": "SnO2(110)"}, "interface": "Re(0001) on SnO₂(110) (rutile structure)", "metal_structure": "hcp", "model": "A clean film on a clean face, at 0 K. It is strained to a common cell with at least six of its atoms to a layer, and never to a smaller one or a multiple of that, even where the two lattices match, so it usually meets the face at many different sites. The work of adhesion is the work to part them, or twice the metal's surface energy if that is less. The contact angle follows from it by the Young–Dupré equation.", "method": "r²SCAN+rVV10 with PAW at 450 eV, in the DFT code. The learned potential PET-MAD searched for the face's reconstruction and the film's placing, and DFT relaxed the lowest that it found, with the ceramic's lower half held and the film's outer layers rigid. There is no dipole correction. Each material's crystal and surface energy, and an insulator's band edges, were calculated once beforehand, and aren't among this design's timed runs.", "check_against_measurements": {"summary": "The work of adhesion was compared with published wetting, mostly read at second hand (Harding 1970, Ogino 1973, Li 1992, Gladkikh 2015, and others). Nearly all is of liquid drops, whose works were divided by 0.78, the median ratio of the liquids' measured tensions to the calculated surface energies. On 46 pairs, changes were 0.73 J/m² off, against 0.84 for predicting none, but changes of substrate alone were no better than predicting none, and Fe, Co and Ni on silica came out about 1 J/m² too low. So the least change is supported only for a change of metal. A single contact angle, fitted to all pairs, does better, at 0.60. Pairs that reacted in the laboratory were left out, though some are allowed here, such as Ti on MgO. The angle was not scored, and the height and the barrier are unchecked. Three pairs that were found later, on Y₂O₃ and BaTiO₃, were missed by 0.4 to 0.6 J/m², and leave those figures nearly as they are. Only 16 of the listed crystals were compared, so the rest are unchecked, as are films of Sb, Bi and compounds.", "properties": {"work of adhesion": {"bar": "missed, with an error in a change of 0.73 J/m² where at most 0.45 was allowed, and 73% of signs right where 80% were needed", "least_change_taken_as_resolved": "0.8 J/m²"}}, "failed": {"a work of adhesion's change between two substrates": "an error in a change of 0.68 J/m², against a bar of 0.45 and 0.60 for predicting no change"}}, "warnings": ["A barrier below about 1 eV may be no barrier at all, since r²SCAN's Fermi level stops near its own conduction edge, which lies up to 0.8 eV below HSE06's."], "caution": "Some of these results are doubtful; see the notes after them.", "work_of_adhesion_J_per_m2": 1.94, "work_to_part_J_per_m2": 1.94, "work_to_part_before_sides_relax_J_per_m2": 2.85, "work_to_part_by_PET_MAD_J_per_m2": 1.52, "given_back_as_sides_relax_J_per_m2": {"film": 0.06, "ceramic": 0.85}, "contact_angle_degrees": 113, "metal_surface_energy_J_per_m2": 3.21, "ceramic_surface_energy_mean_of_both_faces_J_per_m2": 1.61, "first_layer_above_highest_ceramic_atom_angstrom": 1.8, "first_layer_to_nearest_ceramic_atom": {"Re–O": {"least_angstrom": 2.01, "mean_angstrom": 2.78, "film_atoms": 10, "film_atoms_near_the_least": 4, "near_means_within_angstrom": 0.35}, "Re–Sn": {"least_angstrom": 2.93, "mean_angstrom": 3.42, "film_atoms": 10, "film_atoms_near_the_least": 2, "near_means_within_angstrom": 0.35}}, "in_the_top_angstrom_of_a_cell_of_the_bare_face": "1 O", "area_angstrom2": 64.4, "film_principal_strains": [0.0217, -0.0396], "angle_as_laid_between_film_shortest_in_plane_bond_and_face_shortest_repeat_degrees": 14.7, "k_mesh": [4, 3, 1], "electron_barrier_with_HSE06_edges_eV": -0.14, "ceramic_HSE06_gap_on_its_mesh_eV": 2.92, "barrier_range_over_the_middle_atoms_eV": 1.04, "barrier_definition": "The bulk's HSE06 conduction edge, lined up on the electrostatic potential at the slab's middle atoms, less the slab's r²SCAN+rVV10 Fermi level. The range is the span of those atoms' line-ups. That span is between single sites of a thin, relaxed slab, and isn't the mean's error. In 173 test designs the innermost atoms alone moved the mean by at most about 0.25 eV.", "bulk_HSE06_and_r2SCAN_edges_seconds_on_16_CPUs": 33, "structure_relaxed_by_PET_MAD": {"cell_angstrom": [[-6.712, 3.197, 0.0], [-6.712, -6.395, 0.0], [0.0, 0.0, 28.821]], "elements": ["O", "O", "O", "Sn", "Sn", "Sn", "Sn", "Sn", "Sn", "O", "O", "O", "O", "O", "O", "O", "O", "O", "O", "O", "O", "Sn", "Sn", "Sn", "Sn", "Sn", "Sn", "O", "O", "O", "O", "O", "O", "O", "O", "O", "O", "O", "O", "Sn", "Sn", "Sn", "Sn", "Sn", "Sn", "O", "O", "O", "O", "O", "O", "O", "O", "O", "Re", "Re", "Re", "Re", "Re", "Re", "Re", "Re", "Re", "Re", "Re", "Re", "Re", "Re", "Re", "Re", "Re", "Re", "Re", "Re", "Re", "Re", "Re", "Re", "Re", "Re", "Re", "Re", "Re", "Re", "Re", "Re", "Re", "Re", "Re", "Re", "Re", "Re", "Re", "Re"], "positions_angstrom": [[-10.069, -3.197, 5.5], [-3.357, -0.0, 5.5], [-3.357, -3.197, 5.5], [-6.712, -3.198, 6.886], [-0.0, -0.0, 6.886], [-6.712, -0.0, 6.886], [-10.068, -1.599, 6.672], [-3.356, 1.599, 6.672], [-3.356, -1.599, 6.672], [-5.468, -4.796, 6.657], [-5.468, 1.598, 6.657], [-5.468, -1.599, 6.657], [-7.956, -1.599, 6.657], [-7.956, -4.796, 6.657], [-7.956, 1.598, 6.657], [-10.067, -3.198, 8.12], [-3.355, -0.0, 8.12], [-10.067, -0.0, 8.12], [-6.712, -3.197, 8.879], [-0.0, -0.0, 8.879], [-6.712, -0.0, 8.879], [-10.068, -3.197, 10.178], [-3.356, 0.0, 10.178], [-3.356, -3.197, 10.178], [-6.712, -1.599, 10.178], [-6.712, -4.796, 10.178], [-6.712, 1.599, 10.178], [-8.764, -1.599, 10.178], [-8.764, -4.796, 10.178], [-2.052, -1.599, 10.178], [-11.371, -1.599, 10.178], [-4.66, 1.599, 10.178], [-4.66, -1.599, 10.178], [-6.702, -3.152, 11.574], [-0.015, -0.05, 11.58], [-6.719, 0.002, 11.508], [-10.058, -3.196, 12.218], [-3.393, -0.008, 12.192], [-3.28, -3.187, 12.193], [-6.663, -3.223, 13.738], [-0.015, 0.035, 13.744], [-6.7, 0.001, 13.518], [-10.057, -1.592, 13.443], [-3.344, 1.595, 13.443], [-3.344, -1.598, 13.444], [-5.353, -4.831, 13.396], [-5.367, 1.559, 13.772], [-5.391, -1.513, 13.665], [-8.036, -1.553, 13.79], [-8.047, -4.753, 13.418], [-8.011, 1.508, 13.756], [-10.059, -3.192, 14.888], [-3.233, -0.012, 14.717], [-3.483, -3.181, 14.72], [-15.784, -0.896, 16.647], [-13.7, -2.827, 16.598], [-11.79, -4.826, 16.688], [-16.419, -3.473, 16.687], [-14.423, -5.37, 16.665], [-19.114, -4.176, 16.685], [-17.102, -6.075, 16.686], [-15.042, -7.946, 16.669], [-19.811, -6.704, 16.59], [-11.009, -2.284, 16.665], [-10.583, -3.725, 18.818], [-15.274, -2.447, 18.835], [-13.27, -4.346, 18.81], [-17.958, -3.093, 18.83], [-15.959, -5.003, 18.836], [-13.934, -6.905, 18.814], [-18.649, -5.655, 18.854], [-16.629, -7.557, 18.797], [-21.32, -6.281, 18.773], [-12.595, -1.803, 18.857], [-15.749, -0.949, 21.096], [-13.736, -2.868, 21.096], [-11.722, -4.786, 21.096], [-16.42, -3.507, 21.096], [-14.407, -5.426, 21.096], [-19.105, -4.147, 21.096], [-17.092, -6.065, 21.096], [-15.078, -7.984, 21.096], [-19.776, -6.705, 21.096], [-11.051, -2.228, 21.096], [-10.604, -3.72, 23.321], [-15.302, -2.441, 23.321], [-13.288, -4.36, 23.321], [-17.987, -3.081, 23.321], [-15.973, -4.999, 23.321], [-13.96, -6.918, 23.321], [-18.658, -5.639, 23.321], [-16.644, -7.557, 23.321], [-21.342, -6.278, 23.321], [-12.617, -1.802, 23.321]]}, "structure_relaxed_by_DFT": {"cell_angstrom": [[-6.712, 3.197, 0.0], [-6.712, -6.395, 0.0], [0.0, 0.0, 28.821]], "elements": ["O", "O", "O", "Sn", "Sn", "Sn", "Sn", "Sn", "Sn", "O", "O", "O", "O", "O", "O", "O", "O", "O", "O", "O", "O", "Sn", "Sn", "Sn", "Sn", "Sn", "Sn", "O", "O", "O", "O", "O", "O", "O", "O", "O", "O", "O", "O", "Sn", "Sn", "Sn", "Sn", "Sn", "Sn", "O", "O", "O", "O", "O", "O", "O", "O", "O", "Re", "Re", "Re", "Re", "Re", "Re", "Re", "Re", "Re", "Re", "Re", "Re", "Re", "Re", "Re", "Re", "Re", "Re", "Re", "Re", "Re", "Re", "Re", "Re", "Re", "Re", "Re", "Re", "Re", "Re", "Re", "Re", "Re", "Re", "Re", "Re", "Re", "Re", "Re", "Re"], "positions_angstrom": [[-10.069, -3.197, 5.5], [-3.357, 0.0, 5.5], [-3.357, -3.197, 5.5], [-6.712, -3.198, 6.886], [-0.0, -0.0, 6.886], [-6.712, -0.0, 6.886], [-10.068, -1.599, 6.672], [-3.356, 1.599, 6.672], [-3.356, -1.599, 6.672], [-5.468, -4.796, 6.657], [-5.468, 1.598, 6.657], [-5.468, -1.599, 6.657], [-7.956, -1.599, 6.657], [-7.956, -4.796, 6.657], [-7.956, 1.598, 6.657], [-10.067, -3.198, 8.12], [-3.355, -0.0, 8.12], [-10.067, -0.0, 8.12], [-6.712, -3.197, 8.879], [-0.0, 0.0, 8.879], [-6.712, 0.0, 8.879], [-10.068, -3.197, 10.178], [-3.356, 0.0, 10.178], [-3.356, -3.197, 10.178], [-6.712, -1.599, 10.178], [-6.712, -4.796, 10.178], [-6.712, 1.599, 10.178], [-8.764, -1.599, 10.178], [-8.764, -4.796, 10.178], [-2.052, -1.599, 10.178], [-11.371, -1.599, 10.178], [-4.66, 1.599, 10.178], [-4.66, -1.599, 10.178], [-6.706, -3.165, 11.539], [0.004, -0.028, 11.536], [-6.703, 0.002, 11.496], [-10.071, -3.198, 12.216], [-3.408, 0.02, 12.178], [-3.319, -3.203, 12.176], [-6.675, -3.215, 13.739], [-0.027, 0.029, 13.724], [-6.714, 0.007, 13.535], [-10.067, -1.59, 13.456], [-3.347, 1.6, 13.465], [-3.356, -1.592, 13.397], [-5.362, -4.827, 13.441], [-5.369, 1.569, 13.791], [-5.398, -1.527, 13.609], [-8.043, -1.561, 13.73], [-8.052, -4.761, 13.447], [-8.018, 1.559, 13.553], [-10.042, -3.182, 14.881], [-3.238, -0.045, 14.703], [-3.446, -3.145, 14.699], [-15.756, -0.921, 16.69], [-13.749, -2.837, 16.633], [-11.814, -4.832, 16.71], [-16.447, -3.49, 16.685], [-14.446, -5.385, 16.692], [-19.113, -4.196, 16.679], [-17.094, -6.126, 16.689], [-15.032, -7.985, 16.71], [-19.79, -6.761, 16.634], [-11.017, -2.315, 16.706], [-10.589, -3.751, 18.81], [-15.291, -2.476, 18.823], [-13.273, -4.378, 18.796], [-17.968, -3.111, 18.815], [-15.963, -5.028, 18.835], [-13.941, -6.945, 18.797], [-18.64, -5.669, 18.821], [-16.616, -7.579, 18.813], [-21.322, -6.313, 18.786], [-12.581, -1.828, 18.834], [-15.761, -0.969, 21.117], [-13.747, -2.888, 21.117], [-11.734, -4.806, 21.117], [-16.432, -3.527, 21.117], [-14.418, -5.446, 21.117], [-19.117, -4.166, 21.117], [-17.103, -6.085, 21.117], [-15.09, -8.003, 21.117], [-19.788, -6.724, 21.117], [-11.063, -2.248, 21.117], [-10.615, -3.74, 23.342], [-15.313, -2.461, 23.342], [-13.3, -4.38, 23.342], [-17.998, -3.101, 23.342], [-15.984, -5.019, 23.342], [-13.971, -6.938, 23.342], [-18.669, -5.659, 23.342], [-16.656, -7.577, 23.342], [-21.354, -6.298, 23.342], [-12.629, -1.822, 23.342]]}, "notes_on_the_results": {"known_limit": "The size of a negative barrier is unsure. Such a value says only that this method finds no barrier, with r²SCAN+rVV10's Fermi level above even HSE06's bulk conduction edge. Electrons can then enter the ceramic and bend its bands over 1 to 3 nm, so the value depends on the depth at which it's read, which here is the middle of a thin slab. On TiO₂ and titanates, and less so on NaTaO₃ and WO₃, a negative value may come more from the line-up than from bending, as it depends on which atoms place the edge. Which atoms place the edge correctly wasn't established."}, "run_times": ["search of a film's placings with PET-MAD (94 atoms): 55 s on 16 vCPUs (Intel Xeon).", "r²SCAN+rVV10 relaxation of a slab, 5 runs (40 to 94 atoms): 32 to 289 s each on 16 vCPUs (AMD EPYC, Intel Xeon).", "r²SCAN+rVV10 levels of a slab (94 atoms): 63 s on 16 vCPUs (AMD EPYC)."]}